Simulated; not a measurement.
{"formula": "Ag2WO4", "space_group": "Pnnm", "property": "the optical frequencies, with the atoms that move in each", "method": {"name": "lattice dynamics at Γ, starting from the crystal as relaxed in revPBE", "program": "our DFT code", "run_in": "revPBE", "as_run": ["Our DFT code calculated the vibrations at Γ by perturbation theory in revPBE, for the relaxed crystal."], "in_general": "The harmonic frequencies at the zone centre of the primitive cell are calculated in the ground state's own method and magnetic order, for a metal or an insulator. They leave out the longitudinal shift, anharmonicity and the rest of the zone, so they can't show that a crystal is stable. Against 15 or more crystals' measurements, r²SCAN's and HSE06's highest frequency was typically 2 or 3% off, more if soft. Our DFT code gives the force constants, or VASP the forces on displaced atoms, from which our own scripts take them. The scripts impose the crystal's symmetry and the acoustic sum rule, and find the modes.", "caveats": ["An imaginary frequency means that in revPBE the crystal would distort along that vibration."]}, "notes": ["Our DFT code calculated the vibrations at Γ by perturbation theory in revPBE, for the relaxed crystal."], "caution": "Some of these results are doubtful; see the notes after them.", "values": {"lowest_optical_vibration_at_Γ_in_cm⁻¹": -24, "highest_vibration_at_Γ_without_the_longitudinal_shift_in_cm⁻¹": 864}, "structure": {"cell": {"a": 6.121, "b": 10.454, "c": 13.783}, "sites": [["Ag", "2a", 0, 0, 0], ["Ag", "2c", 0, 0.5, 0], ["Ag", "4e", 0, 0, 0.2975], ["Ag", "8h", 0.005, 0.2328, 0.133], ["W", "4f", 0, 0.5, 0.3687], ["W", "4g", 0.4848, 0.7288, 0], ["O", "4g", 0.292, 0.3829, 0], ["O", "4g", 0.3392, 0.9153, 0], ["O", "8h", 0.1635, 0.6536, 0.3994], ["O", "8h", 0.1829, 0.174, 0.399], ["O", "8h", 0.1998, 0.4345, 0.2886]], "relaxed_in": "revPBE", "starting_structure": "a calculated one from the Materials Project"}, "notes_on_the_results": {"notes": ["Optical vibrations at Γ in cm⁻¹, each with the element that has the largest share of its kinetic energy: 24i (75% Ag), 15i (84% Ag), 11i (76% Ag), 5i (69% Ag), 18 (59% Ag), 19 (68% Ag), 21 (72% Ag), 24 (92% Ag), 26 (55% Ag), 29 (82% Ag), 31 (54% Ag), 33 (94% Ag), 35 (97% Ag), 36 (99% Ag), 37 (86% Ag), 41 (65% Ag), 42 (90% Ag), 42 (80% Ag), 42 (100% Ag), 44 (73% Ag), 45 (45% W), 45 (96% Ag), 46 (78% Ag), 47 (91% Ag), 48 (91% Ag), 50 (59% Ag), 50 (84% Ag), 50 (91% Ag), 52 (90% Ag), 54 (76% Ag), 55 (40% Ag), 56 (76% Ag), 59 (59% Ag), 60 (75% Ag), 60 (78% Ag), 60 (79% Ag), 62 (72% Ag), 66 (53% W), 71 (94% Ag), 71 (96% Ag), 71 (44% O), 72 (95% Ag), 74 (96% Ag), 75 (95% Ag), 81 (42% O), 91 (64% Ag), 91 (65% Ag), 94 (51% Ag), 95 (73% W), 95 (77% W), 96 (57% O), 98 (52% Ag), 100 (62% Ag), 102 (61% Ag), 106 (48% O), 107 (45% Ag), 108 (47% Ag), 112 (49% W), 113 (51% W), 130 (63% Ag), 130 (65% Ag), 149 (46% W), 149 (39% Ag), 150 (44% W), 152 (46% Ag), 152 (96% O), 153 (97% O), 162 (61% O), 165 (67% O), 167 (75% W), 168 (77% W), 169 (63% O), 170 (59% O), 175 (40% W), 180 (45% W), 182 (50% O), 185 (56% O), 196 (46% W), 196 (46% W), 197 (81% O), 197 (81% O), 199 (82% O), 200 (84% O), 203 (84% O), 204 (91% O), 211 (66% O), 215 (77% O), 232 (94% O), 235 (96% O), 240 (97% O), 244 (86% O), 246 (85% O), 247 (94% O), 283 (98% O), 287 (96% O), 287 (97% O), 289 (85% O), 291 (99% O), 295 (88% O), 308 (89% O), 309 (89% O), 309 (92% O), 310 (84% O), 312 (86% O), 313 (92% O), 314 (89% O), 314 (90% O), 318 (94% O), 318 (93% O), 332 (87% O), 343 (92% O), 345 (94% O), 345 (93% O), 345 (93% O), 349 (93% O), 352 (96% O), 352 (93% O), 353 (97% O), 360 (94% O), 365 (95% O), 366 (94% O), 366 (94% O), 375 (93% O), 382 (99% O), 390 (96% O), 410 (95% O), 411 (95% O), 446 (99% O), 446 (99% O), 456 (99% O), 459 (99% O), 459 (99% O), 460 (99% O), 520 (96% O), 523 (95% O), 535 (97% O), 545 (97% O), 552 (94% O), 552 (94% O), 594 (96% O), 599 (95% O), 632 (96% O), 636 (95% O), 637 (95% O), 657 (96% O), 698 (91% O), 705 (91% O), 707 (92% O), 730 (90% O), 737 (92% O), 738 (92% O), 739 (92% O), 743 (92% O), 772 (91% O), 777 (91% O), 778 (90% O), 781 (90% O), 837 (98% O), 842 (97% O), 846 (97% O), 846 (97% O), 847 (97% O), 851 (97% O), 861 (96% O), 864 (96% O). In a polar crystal these are the transverse frequencies.", "An imaginary frequency means that in revPBE the crystal would distort along that vibration. Moving the atoms along the vibration at 24i cm⁻¹ would lower the space group to P2_1/c.", "By site, the lowest vibration's kinetic energy is 75% Ag3.", "With an imaginary vibration, no element's frequency in step with its copies is given, nor the root mean square of all."]}, "run_times": {"this_calculation": ["Our DFT code, revPBE DFPT Γ-point phonons with their ground state (56 atoms, 24 k-points): 10 min on 16 vCPUs (AMD EPYC)."]}}